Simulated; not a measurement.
{"formula": "EuRh3Ge7", "space_group": "R-3c", "property": "magnetic ground state among collinear orders", "method": {"name": "r²SCAN", "program": "dft", "known_error": "On compounds whose moments are Eu's in our tests, it told rightly whether a magnet has a net moment or is an antiferromagnet in 40 of 65, gave a net moment to 25 of the 51 antiferromagnets, and gave moments to all 6 that have no magnetic order. Its competing phases and elements may have used any of our builds. Put on one zero, their energies agreed within 0.13 meV per atom in nine of ten, but about one magnetic run in fifty ended in another state."}, "notes": ["The moments are spins alone, and a site's is that within a sphere whose radius is about 0.4 of its atom's shortest bond.", "r²SCAN puts Eu's filled 4f levels too high, which narrows the gap of a compound of divalent Eu or closes it, and its volume can be 5% too small. It also binds trivalent Eu too weakly, by about 0.6 eV for each Eu atom beyond its usual error, in our test against measurement.", "r²SCAN can choose the wrong magnetic order in a metal."], "caution": "Some of these results are doubtful; see the notes after them.", "structure": {"cell": {"a": 7.918, "c": 20.688}, "sites": [["Eu", "6b", 0, 0, 0], ["Rh", "18e", 0.3161, 0, 0.25], ["Ge", "6a", 0, 0, 0.25], ["Ge", "36f", 0.0134, 0.2084, 0.1359]], "relaxed_in": "r²SCAN", "starting_structure": "a calculated one from the Materials Project"}, "values": {"magnetic_order": "antiferromagnetic", "kind_of_order_is_decided_in_this_method": true, "net_moment_μB_per_formula_unit": 0.0, "site_moments_μB": {"Eu": [6.68, -6.68]}, "list_of_orders": [{"order": "the ground state's order (spins opposed in all of the Eu–Eu pairs at 5.73 Å)", "energy_meV_per_magnetic_atom": -7.5}, {"order": "spins opposed in 2/3 of the Eu–Eu pairs at 5.73 Å", "energy_meV_per_magnetic_atom": -6.6}, {"order": "spins opposed in 1/3 of the Eu–Eu pairs at 5.73 Å", "energy_meV_per_magnetic_atom": -5.8}, {"order": "spins opposed in half of the Eu–Eu pairs at 5.73 Å", "energy_meV_per_magnetic_atom": -5.6}, {"order": "parallel spins", "energy_meV_per_magnetic_atom": 0}]}, "measured": ["The measured magnetic order is antiferromagnetic, by magnetisation and heat capacity, on a polycrystal, at low temperature (Falmbigl et al., Intermetallics, 2013).", "A real order can be non-collinear, or repeat over a longer distance than any of the few arrangements that are calculated."], "ground_state": {"method": "r²SCAN", "program": "dft", "energy_above_hull_meV_per_atom": 25}, "notes_on_the_results": {"notes": ["By their coarse meshes of k-points, the list's energies can be several meV off.", "Spins are opposed in all of the Eu–Eu pairs at 5.73 Å and in none at 7.92 Å. The spins form alternating (001) layers, 3.4 Å apart.", "This is the lowest state found from five collinear starts. The list's distances and energies, per Eu, are from rougher runs with fewer k-points, on the structure relaxed from parallel spins. With the full k-points, and relaxed only where that promised a gain, this state lies 5.0 meV per Eu below parallel spins. Relaxing this order promised next to no gain, so its structure is the one to which the parallel start relaxed."]}}